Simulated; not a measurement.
{"formula": "LiMn2I6", "space_group": "P-31m", "property": "relaxed structure and formation energy", "method": {"name": "r²SCAN+U+rVV10 (U = 1.7 eV on Mn)", "program": "dft", "known_error": "On oxides and halides with a U in our tests, it missed measured formation enthalpies by 0.03 eV per atom and volumes by 2% on average. Its competing phases and elements may have used any of our builds. Put on one zero, their energies agreed within 0.13 meV per atom in nine of ten, but about one magnetic run in fifty ended in another state."}, "notes": ["A learned potential took the relaxation's first steps, and DFT finished it. No distortion of lower symmetry was looked for, except any that an order of spins or orbitals brings, so the crystal may be unstable against one.", "The values with spin–orbit coupling rest on a further run, with no atom moved and the spins started along c. All the others leave it out.", "The hull is built from a list of measured and predicted phases of these elements, in the same method. Most of those were relaxed by a learned potential and then loosely by DFT, which in a few left the potential's cell as it was.", "The energies of the metals with a U, and of O₂, F₂ and Cl₂, each have a shift that is fitted to measured formation enthalpies.", "The states at the Fermi level are averaged over about 0.1 eV.", "The formation energy is relative to bcc Li, Mn's fitted energy and solid I₂.", "Our list of phases has no other structure of this formula, so none was compared.", "r²SCAN+U+rVV10 can choose the wrong magnetic order, or give one to a crystal that really has none."], "caution": "Some of these results are doubtful; see the notes after them.", "structure": {"cell": {"a": 7.059, "c": 6.849}, "sites": [["Li", "1a", 0, 0, 0], ["Mn", "2c", "1/3", "2/3", 0], ["I", "6k", 0.3399, 0, 0.2444]], "relaxed_in": "r²SCAN+U+rVV10 (U = 1.7 eV on Mn)", "before_relaxation": {"source": "a calculated one from the Alexandria database", "space_group": "P-31m", "cell": {"a": 7.113, "c": 7.55}, "sites": [["Li", "1a", 0, 0, 0], ["Mn", "2c", "1/3", "2/3", 0], ["I", "6k", 0.3469, 0, 0.2176]]}}, "values": {"formation_energy_eV_per_atom": -0.827, "energy_above_hull_meV_per_atom": 42, "band_gap_eV": 0.0, "states_at_fermi_level_per_eV_per_atom": 0.66, "unenhanced_sommerfeld_coefficient_mJ_per_K2_per_mol_of_atoms": 1.55, "density_g_per_cm3": 4.93, "volume_Å3_per_atom": 32.84, "magnetic_order": "ferromagnetic", "kind_of_order_is_decided_in_this_method": true, "net_moment_μB_per_formula_unit": 9.0, "formation_energy_with_spin_orbit_eV_per_atom": -0.82, "band_gap_with_spin_orbit_eV": 0.0, "states_at_fermi_level_with_spin_orbit_per_eV_per_atom": 0.71, "dimensions_of_bonding": 2, "is_polar": false, "nearest_neighbours_Å": {"Mn–I": 2.87, "Li–I": 2.93}, "neighbours": {"Li": "6 I at 2.93 Å [LiI₆ octahedron]", "Mn": "6 I at 2.87 Å [MnI₆ octahedron]", "I": "2 Mn at 2.87 Å and 1 Li at 2.93 Å"}, "lowest_mixture_of_other_formulas": [{"formula": "MnI2", "space_group": "P-3m1", "share_of_atoms": 0.667, "formation_energy_eV_per_atom": -0.848, "structure_is_from": "the Materials Project"}, {"formula": "LiI", "space_group": "Fm-3m", "share_of_atoms": 0.222, "formation_energy_eV_per_atom": -1.365, "structure_is_from": "the Materials Project"}, {"formula": "I2", "share_of_atoms": 0.111}], "energy_above_that_mixture_meV_per_atom": 42}, "notes_on_the_results": {"notes": ["Through its 6 I, Li shares edges with 6 Mn. Through its 6 I, Mn shares edges with 3 Li and 3 Mn.", "The strongest bonds, judged by their lengths, form layers, and the shortest contact between those is I–I at 4.17 Å.", "Occupations of the d shells' natural orbitals, out of 1 for each spin, with U = 1.7 eV on Mn: Mn, majority 1.00 × 3, 0.97 × 2 and minority 0.13 × 2, 0.03 × 3.", "The electrons with a U may settle in several states, and this is the lowest that a search found in this cell.", "The crystal comes out as a metal with its U, which suits insulators: a U favours moments, and an order of charges or orbitals that would open a gap can be missed."]}, "run_times": {"relaxation_and_ground_state": ["The learned potential PET-OMat, first guess at the structure, which DFT may not use (9 atoms): 9 s on 4 vCPUs (AMD EPYC).", "r²SCAN+U+rVV10 single point, 10 runs (9 atoms, spin-polarised): from 12 s (3×3×3 k-mesh, light settings) to 34 s (96 k-points, light settings) on 4 vCPUs (Intel Xeon), summing to 3.9 min.", "r²SCAN+U+rVV10 single point, 15 runs (spin-polarised, light settings): from 7 s (18 atoms, 48 k-points) to 26 s (18 atoms, 90 k-points) on 16 vCPUs, summing to 3.6 min.", "r²SCAN+U+rVV10 search for the lowest filling of the orbitals, 2 runs (9 atoms, spin-polarised, light settings): 22 s (12 k-points) and 26 s (2×2×2 k-mesh) on 4 vCPUs (Intel Xeon).", "r²SCAN+U+rVV10 relaxation, 4 runs (spin-polarised): from 14 s (9 atoms, 150 k-points, 2 steps) to 87 s (18 atoms, 196 k-points, 4 steps) on 16 vCPUs (Intel Xeon), summing to 2.5 min.", "r²SCAN+U+rVV10 single point with band energies, 2 runs (9 atoms, 392 k-points, spin-polarised): 20 s (bands at 9 k-points) and 23 s (bands at 116 k-points) on 16 vCPUs (Intel Xeon).", "r²SCAN+U+rVV10 single point with density of states (9 atoms, 80 k-points, 640-point k-mesh for the density of states, spin-polarised): 18 s on 16 vCPUs (Intel Xeon).", "r²SCAN+U+rVV10+SOC single point with density of states (9 atoms, 80 k-points, 640-point k-mesh for the density of states): 47 s on 16 vCPUs (Intel Xeon).", "Together these used 2.4 vCPU-hours."]}}